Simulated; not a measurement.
{"formula": "GdTa3O9", "space_group": "C2/m", "property": "surface energy and band edges", "of": {"face": "(0 0 1)", "termination": "Gd, with 2 O at 0.11 Å beneath it as cut"}, "method": {"name": "r²SCAN on a slab, with HSE06 for the band edges that are marked so", "program": "dft", "known_error": "Magnets with a gap are untested, and on ten faces of other crystals ionisation energies were on average 0.8 eV too low in r²SCAN and 0.4 eV off in HSE06, and up to 1.7 and 1.1 too low."}, "notes": ["The slab was started in the crystal's magnetic order, and no other was tried at the face.", "The moments are sizes, for each element's outermost atoms, however deep those lie. Each is within a sphere whose radius is about 0.4 of its atom's shortest bond, so a change in that bond at the face changes the value by that alone.", "The cut breaks 8.5 Gd–O (2.38 Å) and 8.5 Ta–O (2.07 Å) bonds per nm², for the two new faces together.", "The slab's atoms weren't shaken in DFT, so any distortion that orders the orbitals at the face may have been missed. In our tests with a U on six faces whose ions have a choice of orbitals, shaking lowered two surface energies, by 12 and 23%.", "The slab is bare and stoichiometric. A learned potential (PET-OMat, with Tb for Gd) chose its cut and starting positions, from which r²SCAN relaxed it, with its middle held. A reconstruction may have been missed.", "The values leave out spin–orbit coupling.", "The remaining notes are on the crystal's structure and ground state.", "The gap in r²SCAN is typically 20 to 30% too narrow, by our tests.", "r²SCAN can choose the wrong magnetic order, or give one to a crystal that really has none."], "caution": "The crystal's structure or ground state is in some doubt; see the notes after the results.", "structure": {"cell": {"a": 12.458, "b": 7.551, "c": 6.496, "beta": 94.52}, "sites": [["Gd", "4i", 0.2324, 0, 0.5532], ["Ta", "4e", 0.25, 0.25, 0], ["Ta", "8j", 0.034, 0.2478, 0.2634], ["O", "4i", 0.0417, 0, 0.211], ["O", "4i", 0.2274, 0, 0.9182], ["O", "4i", 0.4265, 0, 0.689], ["O", "8j", 0.0901, 0.214, 0.5697], ["O", "8j", 0.0917, 0.2895, 0.953], ["O", "8j", 0.2086, 0.2129, 0.2823]], "relaxed_in": "r²SCAN", "starting_structure": "a calculated one from the Alexandria database", "slab": {"atoms": 78, "thickness_A": 19.4, "surface_cell": {"a": 7.28, "b": 7.28, "gamma": 117.6}}}, "values": {"surface_energy_J_per_m2": 1.02, "ionisation_energy_eV": 5.97, "electron_affinity_eV": 2.97, "ionisation_energy_hse06_eV": 6.67, "electron_affinity_hse06_eV": 2.64, "gap_at_face_eV": 3.0, "tensile_surface_stress_averaged_over_directions_N_per_m": 2.5, "outer_atoms_move_out_from_slab_middle_A": {"Gd": -0.17}, "moment_within_spheres_of_topmost_atoms_μB": {"Gd": 6.83}, "their_moment_within_spheres_in_the_crystal_μB": {"Gd": 6.89}}, "ground_state": {"method": "r²SCAN", "program": "dft", "energy_above_hull_meV_per_atom": 14, "magnetic_order": "antiferromagnetic"}, "notes_on_the_results": {"notes": ["The remaining notes are on the crystal's structure and ground state.", "The crystal lies 14 meV per atom above another structure of this formula, one from the Materials Project in space group P2_1/m."]}, "run_times": {"this_property": ["The learned potential PET-OMat, first guess at the structure, which DFT may not use (26 atoms): 13 s on 4 vCPUs (AMD EPYC).", "The learned potential PET-OMat, screening and relaxations of candidate slabs, 4 runs: from 2.2 min (at most 96 atoms, 1 face) to 6.2 min (at most 200 atoms, 7 faces) on 16 vCPUs, summing to 15 min.", "r²SCAN relaxation in a fixed cell, 6 runs (spin-polarised, cell with vacuum): from 55 s (52 atoms, 9 k-points, 7 steps) to 5.5 min (130 atoms, 6 k-points, 8 steps) on 16 vCPUs (AMD EPYC), summing to 13 min.", "r²SCAN single point, 15 runs (spin-polarised): from 13 s (26 atoms, 36 k-points) to 8.0 min (78 atoms, 72 k-points, cell with vacuum) on 16 vCPUs (AMD EPYC), summing to 23 min.", "r²SCAN single point with band energies, 4 runs (spin-polarised): from 14 s (26 atoms, 36 k-points, bands at 1 k-point) to 5.4 min (130 atoms, 6 k-points, bands at 17 k-points, cell with vacuum) on 16 vCPUs (AMD EPYC), summing to 10 min.", "HSE06 single point with band energies (26 atoms, 36 k-points, bands at 2 k-points, spin-polarised): 62 s on 16 vCPUs (AMD EPYC).", "HSE06 single point, 3 runs (4 k-points, spin-polarised, cell with vacuum): from 95 s (52 atoms) to 2.6 min (78 atoms) on 16 vCPUs (AMD EPYC), summing to 6.3 min.", "Together these used 18 vCPU-hours.", "These runs were for 4 cuts of its faces together."]}}